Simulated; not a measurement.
{"formula": "MgScInS4", "space_group": "Imma", "property": "band gap", "method": {"name": "HSE06, without phonons or spin–orbit coupling, but for the values that name the coupling", "program": "dft", "known_error": "In our tests on 150 semiconductors to which it gave 1 to 4 eV, HSE06 missed the measured gap by 0.3 eV on average, and was up to about 1 eV too narrow in ionic ones."}, "structure": {"cell": {"a": 7.534, "b": 7.568, "c": 10.73}, "sites": [["Mg", "4c", 0.25, 0.25, 0.25], ["Sc", "4a", 0, 0, 0], ["In", "4e", 0, 0.25, 0.6333], ["S", "8h", 0, 0.0198, 0.2393], ["S", "8i", 0.2349, 0.25, 0.0064]], "relaxed_in": "r²SCAN", "starting_structure": "a calculated one from the Alexandria database"}, "values": {"band_gap_eV": 1.7, "gap_type": "direct", "valence_top_at": "Γ", "conduction_bottom_at": "Γ", "least_direct_gap_eV": 1.7, "band_gap_with_spin_orbit_eV": 1.67}, "ground_state": {"method": "r²SCAN", "program": "dft", "energy_above_hull_meV_per_atom": 9, "band_gap_eV": 1.13, "magnetic_order": "none"}, "notes_on_the_results": {"notes": ["The gap with spin–orbit coupling is HSE06's, less the 0.03 eV that the coupling takes from the gap in r²SCAN on this structure."]}, "run_times": {"this_property": ["HSE06 single point with band energies (14 atoms, 48 k-points, bands at 1 k-point): 30 s on 16 vCPUs (AMD EPYC).", "r²SCAN+SOC single point with band energies (14 atoms, 3×3×3 k-mesh, with a search for the band edges over many further k-points): 12 s on 16 vCPUs (AMD EPYC).", "Together these used 11 vCPU-minutes.", "Of these, the runs added for a study of the band edges with spin–orbit coupling (methods run: r²SCAN+SOC) used 3.2 vCPU-minutes.", "A calculation may also rest on runs that weren't added for it."]}}